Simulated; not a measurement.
{"formula": "In4P6N12S", "space_group": "Cm", "property": "vacancy", "of": {"defect": "N vacancy", "charge": 0}, "method": {"name": "r²SCAN supercell, relaxed in a fixed cell", "program": "dft", "known_error": "In 25 pure metals the vacancy's energy was 0.3 eV from the measured one on average and up to 1.1 eV off, and five vacancies other than O's in compounds with a gap were 0.2 to 1.1 eV too low; no alloy or metallic compound was checked, and of magnetic compounds only two oxides, whose O vacancies were 0.3 and 0.9 eV too high."}, "notes": ["Only the neutral defect was calculated, though in a crystal with a gap a charged one may cost less.", "An element's sites are numbered in the order in which the structure lists them."], "values": {"formation_energy_with_its_atom_put_in_its_element_eV": null, "element_as": null, "change_of_net_moment_muB": null}, "structure": {"cell": {"a": 8.761, "b": 11.807, "c": 7.432, "beta": 126.12}, "sites": [["In", "2a", 0, 0, 0], ["In", "2a", 0.2302, 0, 0.534], ["In", "4b", 0.2799, 0.3238, 0.2581], ["P", "4b", 0.0848, 0.3749, 0.4992], ["P", "4b", 0.3357, 0.1283, -0.0034], ["P", "4b", 0.4539, 0.2558, 0.7496], ["N", "2a", 0.2679, 0, 0.9666], ["N", "2a", 0.5191, 0, 0.5138], ["N", "4b", 0.0229, 0.337, 0.249], ["N", "4b", 0.1683, 0.211, 0.9675], ["N", "4b", 0.3134, 0.3643, 0.6621], ["N", "4b", 0.379, 0.1533, 0.8181], ["N", "4b", 0.4609, 0.2173, 0.5388], ["S", "2a", 0.7154, 0, 0.0677]], "relaxed_in": "r²SCAN", "starting_structure": "a guess, made by putting other elements into another crystal's structure, and relaxing or resizing it with learned potentials"}, "ground_state": {"method": "r²SCAN", "program": "dft", "energy_above_hull_meV_per_atom": 80, "magnetic_order": "none"}, "notes_on_the_results": {"notes": ["Its energy isn't settled. Of the 54 atoms over 5.0 Å away, it moves 5 by more than the 0.5 Å that is allowed. The largest such move is In's 0.93 Å, so the supercell may be too small for it, or the crystal unstable. With the atom put back, the supercell doesn't return to the crystal's state, but stays 0.24 eV above it. In a supercell of 92 atoms that repeats every 11.8 Å, the calculation gave 1.37 eV for the vacancy on N6, against N₂ molecules. Relaxed again without the vacancy, the supercell stays 0.24 eV above the undistorted crystal, so the vacancy is set against the undistorted one, with only 0.05 eV taken off for that. The cell's net moment changed by 1.00 μB. A lone vacancy's energy in this crystal may be very different, so nothing here counts as a value. A learned potential (PET-OMat) gave DFT its first guess.", "The remaining notes are on the crystal's structure and ground state.", "At its size, the gap in r²SCAN is typically 20 to 40% too narrow, by our tests, and can be under half the real one."]}, "run_times": {"this_property": ["The learned potential PET-OMat, relaxations of a supercell with a vacancy (91 atoms, 7 defect positions): 3.1 min on 16 vCPUs (Intel Xeon).", "r²SCAN relaxation in a fixed cell, 31 runs (6 k-points): from 40 s (91 atoms, 10 steps) to 2.3 min (91 atoms, spin-polarised, 15 steps) on 16 vCPUs (AMD EPYC), summing to 39 min.", "r²SCAN single point, 39 runs: from 22 s (91 atoms, 6 k-points, spin-polarised) to 73 s (91 atoms, 16 k-points, spin-polarised) on 16 vCPUs (AMD EPYC), summing to 23 min.", "r²SCAN single point, 2 runs (23 atoms): 15 s (24 k-points) and 26 s (4×4×4 k-mesh) on 4 vCPUs (AMD EPYC).", "Together these used 17 vCPU-hours.", "Its runs, timed or not, include those on the perfect crystal, but not any shared ones behind its element's energy."]}}